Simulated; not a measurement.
{"formula": "K3SbS4", "space_group": "Cmc2_1", "property": "band gap", "method": {"name": "HSE06, without phonons or spin–orbit coupling, but for the values that name the coupling", "program": "dft", "known_error": "In our tests on 150 semiconductors to which it gave 1 to 4 eV, HSE06 missed the measured gap by 0.3 eV on average, and was up to about 1 eV too narrow in ionic ones."}, "notes": ["The change that spin–orbit coupling makes to the gap is from HSE06 made self-consistent with it."], "structure": {"cell": {"a": 10.585, "b": 11.229, "c": 7.64}, "sites": [["K", "4a", 0, 0.2026, 0], ["K", "8b", 0.2235, 0.4698, 0.0091], ["Sb", "4a", 0, 0.2552, 0.5009], ["S", "4a", 0, 0.07, 0.356], ["S", "4a", 0, 0.4106, 0.294], ["S", "8b", 0.1808, 0.2707, 0.6776]], "relaxed_in": "r²SCAN+rVV10", "starting_structure": "a measured one from the Crystallography Open Database"}, "values": {"band_gap_eV": 3.4, "gap_type": "direct", "valence_top_at": "Γ", "conduction_bottom_at": "Γ", "least_direct_gap_eV": 3.4, "band_gap_with_spin_orbit_eV": 3.39, "least_direct_gap_with_spin_orbit_eV": 3.39}, "ground_state": {"method": "r²SCAN+rVV10", "program": "dft", "energy_above_hull_meV_per_atom": 0, "band_gap_eV": 2.67, "band_gap_with_spin_orbit_eV": 2.66, "magnetic_order": "none"}, "run_times": {"this_property": ["HSE06 single point with band energies (16 atoms, 3×3×3 k-mesh, bands at 5 k-points): 36 s on 16 vCPUs (AMD EPYC).", "HSE06 single point (16 atoms, 3×3×3 k-mesh): 26 s on 16 vCPUs (AMD EPYC).", "HSE06+SOC single point (16 atoms, 3×3×3 k-mesh): 2.3 min on 16 vCPUs (AMD EPYC).", "Together these used 53 vCPU-minutes."]}}